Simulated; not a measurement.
{"formula": "MgAg4Al2", "space_group": "I4/mmm", "property": "plasma frequency and Fermi velocity", "method": {"name": "r²SCAN", "program": "The DFT code and BoltzTraP2 26.3.1", "known_error": "In our tests on 28 metals, its plasma frequencies missed the measured ones by 13% in the median and were mostly too high, most of all in the magnets Fe and FeSn, at 1.7 and 2.6 times the measured."}, "notes": ["BoltzTraP2 interpolated the bands from 1063 irreducible k-points. The sums over the Fermi surface are at 300 K, without spin–orbit coupling. The plasma frequency is Drude's, unscreened. All electrons are taken to have one mean free path λ, which isn't calculated. Correlations that make electrons heavier are left out."], "structure": {"cell": {"a": 6.573, "c": 5.835}, "sites": [["Mg", "2a", 0, 0, 0], ["Ag", "8f", 0.25, 0.25, 0.25], ["Al", "4c", 0, 0.5, 0]], "relaxed_in": "r²SCAN", "starting_structure": "a calculated one from the Alexandria database"}, "values": {"plasma_frequency_eV": 6.5, "rms_fermi_velocity_1e5_m_per_s": 11.2, "resistivity_times_mean_free_path_1e-16_ohm_m2": 13.6, "lowest_plasma_frequency_eV": 6.16, "highest_plasma_frequency_eV": 7.15, "resistivity_times_mean_free_path_along_best_axis_1e-16_ohm_m2": 11.1, "resistivity_times_mean_free_path_along_worst_axis_1e-16_ohm_m2": 15.3}, "ground_state": {"method": "r²SCAN", "program": "dft", "energy_above_hull_meV_per_atom": 95, "magnetic_order": "none"}, "notes_on_the_results": {"notes": ["The plasma frequency is 6.16 eV in the ab plane and 7.15 along c, with a root mean square of 6.50. On their own k-mesh, these sums have 0.23 states per eV and atom at the Fermi level.", "The resistivity times λ is 15.3 × 10⁻¹⁶ Ω m² in the ab plane and 11.1 along c, with a harmonic mean of 13.6."]}, "run_times": {"this_property": ["r²SCAN single point with band energies, 2 runs (7 atoms, 7×7×7 k-mesh): 19 s (bands at 163 k-points) and 20 s (bands at 66 k-points) on 4 vCPUs (Intel Xeon).", "r²SCAN single point with band energies, 5 runs (7 atoms, 7×7×7 k-mesh): from 8 s to 14 s (both of those: bands at 320 k-points) on 16 vCPUs (Intel Xeon), summing to 56 s.", "BoltzTraP2, band interpolation and Boltzmann transport, 4 runs (7 atoms, 4 bands): from 9 s (66 irreducible k-points) to 14 s (1,063 irreducible k-points) on 4 vCPUs (Intel Xeon), summing to 44 s.", "Together these used 20 vCPU-minutes."]}}